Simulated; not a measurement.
{"molecule": "Mo(CO)5(OH2)", "what": "How aquapentacarbonylmolybdenum ionises, takes up an electron and breaks into ions, in the gas", "formula": "C5H2MoO6", "ligands": {"CO": "carbonyl", "OH2": "aqua"}, "about": "Each species is calculated as one molecule in vacuum, in its lowest form found. Molecules are chosen to fill series, and some have never been made.", "series": ["The ions of M(CO)5(OH2), in the gas", "The ions of Mo(CO)5L (L neutral), in the gas", "Ions by the loss of CO from M(CO)5(OH2), in the gas", "Ions by the loss of CO from Mo(CO)5L (L neutral), in the gas", "Ions by the loss of OH2 from M(CO)5(OH2), in the gas", "Ions by the loss of L from Mo(CO)5L (L neutral), in the gas"], "method": {"program": "PySCF 2.15.1, with density fitting. Our own code converges most of its orbitals, by direct minimisation, moves the atoms, and does some of its sums in a faster order.", "structures": "Relaxed in ωB97X-D3(BJ) and def2-TZVP (def2-SVP on C and H past 12 atoms), with core potentials beyond Kr, and with diffuse s and p functions for an anion. Differences of its forces gave the harmonic vibrations. Hirshfeld's charges and spins rest on spherical, spin-restricted Hartree–Fock atoms in their ground configurations, with fractional fillings.", "search": "A neutral's shapes, conformers and spins were searched with the learned potential OrbMol-v2, and then with DFT. Each ion was relaxed in its likely spins, first in def2-SVP, from the neutral's structure, from forms that the potential proposed and, with up to 8 atoms, from stretched and bent ones. It's the lowest form that any start reached, even if its bonds changed. Other isomers weren't searched for, and may lie lower. For Mo(CO)4(OH2)⁻, a low form with other bonds that the search had passed over was then tried in ωB97M-V. Whatever its spin, such a further form is given only if, with the shared terms, it's over 0.05 eV below the first in ωB97M-V, and below it in another functional too.", "energies": "Differences of single points on those structures, with all electrons and scalar relativity (X2C), in x2c-TZVPPall with diffuse s, p and d functions (on H, x2c-TZVPall with a diffuse s). Each electronic state is the lowest found in ωB97X-D3(BJ), and the other methods start from it. Open shells are unrestricted, and so is a singlet where that was found to lower it. The main method is ωB97M-V, whose VV10 term is added after convergence, and B2GP-PLYP is a double hybrid. Each species has the spin that is lowest in ωB97M-V, unless all three other functionals put another lower. PBE0, and r²SCAN more so, tend to spread a hole or an extra electron too widely, which makes such ions too stable. An anion counts only if it holds its electron, in ωB97M-V and at its own structure, since the energy of one that doesn't depends on the basis.", "shared_terms": "Every method's value includes the same spin–orbit shift, from two-component X2C with Boettger's screening, in a split-valence basis, with 30% exact and 70% non-collinear Slater exchange, whose spin part is scaled where a transition metal's spin would otherwise change. In tests that scaling itself lowered a state by up to 0.14 eV (2% of an ionisation energy), and which states had it isn't recorded. The shift can also miss much of a degenerate level's lowering, which matters most in small radicals of heavy metals. Adiabatic values and thresholds are for 0 K, with the same unscaled zero-point energies. Vertical ones have none. An affinity is positive where the anion lies below the neutral.", "neutrals_whose_search_was_refined_in_PBE0-D3(BJ)_in_dft": ["Mo(CO)5(OH2)", "Mo(CO)4(OH2)", "CO", "Mo(CO)5", "H2O"]}, "checks_against_measurements": ["On 24 measured vertical ionisation energies of transition metals' compounds (d⁰ and d¹⁰ halides and oxides, metallocenes and two carbonyls), ωB97M-V is off by a mean of 0.22 eV (2.3%), which passes the limit of 5% that was set beforehand, as do its trends. It had no case like this one, so this counts as unchecked.", "On 23 measured adiabatic ionisation energies of transition metals' compounds (small oxides, carbonyls, Cp compounds and three monofluorides), ωB97M-V is off by a mean of 0.22 eV (2.9%), which passes the limit of 5% that was set beforehand, as do its trends. It had no case like this one, so this counts as unchecked.", "On 36 measured adiabatic electron affinities of transition metals' compounds (mostly oxides and carbonyls, with only two halides), ωB97M-V is off by a mean of 0.20 eV (9.8%), which passes the limit of 12% that was set beforehand, as do its trends. It had no case like this one, so this counts as unchecked.", "On 14 measured vertical detachment energies (two thirds of them of metal halides' closed-shell anions), ωB97M-V is off by a mean of 0.13 eV (2.7%), but that is too few to judge. It gave no value for 1 more. Its mean signed error is -2.0%, and its largest is 0.22 eV. Its differences between related molecules are 17% off, and 5 of the 5 that are clearly not zero have the right sign. The other methods' mean errors are PBE0-D3(BJ) 11.1% on 14, r²SCAN-D4 15.0% on 14, B2GP-PLYP-D3(BJ) 5.4% on 14, CCSD(T) 1.2% on 14.", "On 16 measured thresholds of dissociative ionisation (of halomethanes, three hydrides and three carbonyls), ωB97M-V is off by a mean of 0.25 eV (2.1%), which passes the limit of 3% that was set beforehand, as do its trends. It had no case like this one, so this counts as unchecked.", "Vertical affinities and the other thresholds have no check of their own."], "check_of_the_search": "120 of these molecules, of up to 25 atoms, were drawn at random and calculated again from other starts, with twice the search. Of 63 main-group ones, 59 kept their ionisation energies and adiabatic affinity within 0.05 eV (about 0.5% of an ionisation energy), and in 1 a value changed by over 0.2 eV or only one search found the ion. Of 57 with a transition metal, 54 kept their ionisation energies and adiabatic affinity within 0.05 eV (about 0.5% of an ionisation energy), and in none a value changed by over 0.2 eV or only one search found the ion.", "check_in_a_second_code": "Psi4 1.11 repeated ωB97M-V's single points for 56 small molecules drawn at random, from its own first guess and with no search for the electronic state. Of 99 adiabatic ionisation energies and affinities, 88 agree within 0.02 eV (about 0.2% of an ionisation energy, or 1% of an affinity), and 9 differ by over 0.1 eV. In 8 of those Psi4's total energies are the higher, as they would be if it stopped in a higher state. The median difference is 0.3 meV. ", "doubts": ["Some of these results are doubtful; see the notes after them."], "ionisation": {"vertical_ionisation_energy": {"eV": {"ωB97M-V": 7.6, "PBE0-D3(BJ)": 7.92, "r²SCAN-D4": 8.03, "B2GP-PLYP-D3(BJ)": 8.01}, "agreement": "They agree on its sign, and span 0.43 eV (6% of ωB97M-V's).", "of_which_eV": {"spin–orbit": -0.01}}, "adiabatic_ionisation_energy": {"eV": {"ωB97M-V": 7.15, "PBE0-D3(BJ)": 7.59, "r²SCAN-D4": 7.77, "B2GP-PLYP-D3(BJ)": 7.7}, "agreement": "They agree on its sign, and span 0.62 eV (9% of ωB97M-V's).", "of_which_eV": {"zero-point": -0.02, "spin–orbit": 0.0}}, "the_ion's_relaxation_from_the_neutral's_structure_in_ωB97M-V_eV": -0.43, "the_orbital_that_is_emptied_in_ωB97M-V": {"percent_on": {"Mo 4d": 66, "O 2p": 20, "C 2p": 12}, "rms_radius_Å": 1.8, "without_that_electron_it_is_a": "doublet"}}, "attachment": {"vertical_electron_affinity": {"eV": {"ωB97M-V": 0.7, "PBE0-D3(BJ)": 1.0, "r²SCAN-D4": 1.07, "B2GP-PLYP-D3(BJ)": 0.87}, "agreement": "They agree on its sign, and span 0.37 eV (53% of ωB97M-V's).", "of_which_eV": {"spin–orbit": 0.0}}, "adiabatic_electron_affinity": {"the_ion_is": "loosely held pieces", "eV": {"ωB97M-V": 1.3, "PBE0-D3(BJ)": 1.54, "r²SCAN-D4": 1.6, "B2GP-PLYP-D3(BJ)": 1.4}, "agreement": "They agree on its sign, and span 0.30 eV (23% of ωB97M-V's).", "of_which_eV": {"zero-point": 0.09, "spin–orbit": 0.0}}, "anion's_vertical_detachment_energy": {"the_ion_is": "loosely held pieces", "eV": {"ωB97M-V": 2.38, "PBE0-D3(BJ)": 2.56, "r²SCAN-D4": 2.57, "B2GP-PLYP-D3(BJ)": 2.45}, "agreement": "They agree on its sign, and span 0.19 eV (8% of ωB97M-V's).", "of_which_eV": {"spin–orbit": 0.0}}, "the_ion's_relaxation_from_the_neutral's_structure_in_ωB97M-V_eV": -0.52, "the_extra_electron's_orbital_in_the_relaxed_anion_in_ωB97M-V": {"percent_on": {"C 2p": 42, "O 2p": 20, "Mo 4d": 20, "beyond the free atoms' filled and partly filled shells": 6}, "rms_radius_Å": 2.2, "without_that_electron_it_is_a": "singlet"}, "notes": ["Mo(CO)5(OH2)⁻ has 1 stretched or broken Mo–O bond (3.49 Å). Without the long bond, its pieces are C5MoO5 (Hirshfeld charge -0.92) and OH2 (Hirshfeld charge -0.08).", "A spectrum is unlikely to show the adiabatic value, since that form is so unlike the neutral, and a barrier may lie between them.", "In the search's def2-SVP, the lowest form with the neutral's bonds is a quartet 2.8 eV higher, which may not be a minimum."]}, "breaking": {"a_threshold_is": "The least energy that an electron has to bring, for two parts at rest in their lowest forms. An ion can appear later than that, since no barrier or rate of breaking is calculated, and attachment happens only at the molecule's resonances, which aren't calculated either. A negative threshold means that the step gives out energy. To break a bond into neutrals or an ion pair, an electron usually has to excite the molecule first, which can take several eV more than the energy given. Only the breaks that are listed were calculated, and another, such as one within a ligand or the loss of H2 or HX, may need less.", "breaks": [{"parts": [{"species": "Mo(CO)4(OH2)", "name": "aquatetracarbonylmolybdenum", "spins": {"Mo(CO)4(OH2)": "singlet", "Mo(CO)4(OH2)⁺": "doublet", "Mo(CO)4(OH2)⁻": "doublet"}, "in_ωB97M-V_eV": {"adiabatic ionisation energy": 7.11, "adiabatic electron affinity": 1.02}}, {"species": "CO", "name": "carbon monoxide", "spins": {"CO": "singlet", "CO⁺": "doublet"}, "in_ωB97M-V_eV": {"adiabatic ionisation energy": 14.21}, "notes": ["No form of CO⁻ was found that holds its electron and lies less than 1 eV above CO, in ωB97X-D3(BJ) and without zero-point energy."]}], "thresholds": [{"bond dissociation energy at 0 K": "Mo(CO)5(OH2) → Mo(CO)4(OH2) + CO", "eV": {"ωB97M-V": 1.35, "PBE0-D3(BJ)": 1.53, "r²SCAN-D4": 1.59, "B2GP-PLYP-D3(BJ)": 1.52}, "agreement": "They agree on its sign, and span 0.24 eV (18% of ωB97M-V's).", "of_which_eV": {"zero-point": -0.07, "spin–orbit": 0.0}}, {"dissociative ionisation": "e⁻ + Mo(CO)5(OH2) → Mo(CO)4(OH2)⁺ + CO + 2 e⁻", "eV": {"ωB97M-V": 8.46, "PBE0-D3(BJ)": 9.03, "r²SCAN-D4": 9.24, "B2GP-PLYP-D3(BJ)": 9.17}, "agreement": "They agree on its sign, and span 0.78 eV (9% of ωB97M-V's).", "of_which_eV": {"zero-point": -0.08, "spin–orbit": 0.0}, "dissociation_energy_of_Mo(CO)5(OH2)⁺_into_these_in_ωB97M-V_eV": 1.32}, {"dissociative ionisation": "e⁻ + Mo(CO)5(OH2) → Mo(CO)4(OH2) + CO⁺ + 2 e⁻", "eV": {"ωB97M-V": 15.57, "PBE0-D3(BJ)": 15.51, "r²SCAN-D4": 15.42, "B2GP-PLYP-D3(BJ)": 15.54}, "agreement": "They agree on its sign, and span 0.15 eV (1% of ωB97M-V's).", "of_which_eV": {"zero-point": -0.06, "spin–orbit": 0.0}, "dissociation_energy_of_Mo(CO)5(OH2)⁺_into_these_in_ωB97M-V_eV": 8.42}, {"dissociative attachment": "e⁻ + Mo(CO)5(OH2) → Mo(CO)4(OH2)⁻ + CO", "eV": {"ωB97M-V": 0.33, "PBE0-D3(BJ)": 0.31, "r²SCAN-D4": 0.23, "B2GP-PLYP-D3(BJ)": 0.37}, "agreement": "They agree on its sign, and span 0.14 eV (42% of ωB97M-V's).", "of_which_eV": {"zero-point": -0.13, "spin–orbit": 0.0}, "dissociation_energy_of_Mo(CO)5(OH2)⁻_into_these_in_ωB97M-V_eV": 1.63}, {"ion pair": "e⁻ + Mo(CO)5(OH2) → Mo(CO)4(OH2)⁻ + CO⁺ + e⁻", "eV": {"ωB97M-V": 14.55, "PBE0-D3(BJ)": 14.29, "r²SCAN-D4": 14.06, "B2GP-PLYP-D3(BJ)": 14.39}, "agreement": "They agree on its sign, and span 0.49 eV (3% of ωB97M-V's).", "of_which_eV": {"zero-point": -0.12, "spin–orbit": 0.0}}]}, {"parts": [{"species": "Mo(CO)5", "name": "pentacarbonylmolybdenum", "spins": {"Mo(CO)5": "singlet", "Mo(CO)5⁺": "doublet", "Mo(CO)5⁻": "doublet"}, "in_ωB97M-V_eV": {"adiabatic ionisation energy": 7.85, "adiabatic electron affinity": 1.77}}, {"species": "H2O", "name": "water", "spins": {"H2O": "singlet", "H2O⁺": "doublet"}, "in_ωB97M-V_eV": {"adiabatic ionisation energy": 12.48}, "notes": ["No form of H2O⁻ was found that holds its electron and lies less than 1 eV above H2O, in ωB97X-D3(BJ) and without zero-point energy."]}], "thresholds": [{"bond dissociation energy at 0 K": "Mo(CO)5(OH2) → Mo(CO)5 + H2O", "eV": {"ωB97M-V": 0.75, "PBE0-D3(BJ)": 0.75, "r²SCAN-D4": 0.82, "B2GP-PLYP-D3(BJ)": 0.83}, "agreement": "They agree on its sign, and span 0.08 eV (11% of ωB97M-V's).", "of_which_eV": {"zero-point": -0.09, "spin–orbit": 0.0}}, {"dissociative ionisation": "e⁻ + Mo(CO)5(OH2) → Mo(CO)5⁺ + H2O + 2 e⁻", "eV": {"ωB97M-V": 8.6, "PBE0-D3(BJ)": 9.05, "r²SCAN-D4": 9.31, "B2GP-PLYP-D3(BJ)": 9.24}, "agreement": "They agree on its sign, and span 0.71 eV (8% of ωB97M-V's).", "of_which_eV": {"zero-point": -0.12, "spin–orbit": -0.01}, "dissociation_energy_of_Mo(CO)5(OH2)⁺_into_these_in_ωB97M-V_eV": 1.46}, {"dissociative ionisation": "e⁻ + Mo(CO)5(OH2) → Mo(CO)5 + H2O⁺ + 2 e⁻", "eV": {"ωB97M-V": 13.23, "PBE0-D3(BJ)": 13.15, "r²SCAN-D4": 13.18, "B2GP-PLYP-D3(BJ)": 13.31}, "agreement": "They agree on its sign, and span 0.16 eV (1% of ωB97M-V's).", "of_which_eV": {"zero-point": -0.16, "spin–orbit": 0.0}, "dissociation_energy_of_Mo(CO)5(OH2)⁺_into_these_in_ωB97M-V_eV": 6.08}, {"dissociative attachment": "e⁻ + Mo(CO)5(OH2) → Mo(CO)5⁻ + H2O", "eV": {"ωB97M-V": -1.02, "PBE0-D3(BJ)": -1.25, "r²SCAN-D4": -1.32, "B2GP-PLYP-D3(BJ)": -1.13}, "agreement": "They agree on its sign, and span 0.30 eV (29% of ωB97M-V's).", "of_which_eV": {"zero-point": -0.12, "spin–orbit": 0.0}, "dissociation_energy_of_Mo(CO)5(OH2)⁻_into_these_in_ωB97M-V_eV": 0.28}, {"ion pair": "e⁻ + Mo(CO)5(OH2) → Mo(CO)5⁻ + H2O⁺ + e⁻", "eV": {"ωB97M-V": 11.45, "PBE0-D3(BJ)": 11.15, "r²SCAN-D4": 11.03, "B2GP-PLYP-D3(BJ)": 11.35}, "agreement": "They agree on its sign, and span 0.42 eV (4% of ωB97M-V's).", "of_which_eV": {"zero-point": -0.2, "spin–orbit": 0.0}}]}], "notes": ["In ωB97M-V the lowest dissociative ionisation here is e⁻ + Mo(CO)5(OH2) → Mo(CO)4(OH2)⁺ + CO + 2 e⁻, at 8.46 eV. It's the lowest in the other methods too.", "In ωB97M-V the lowest dissociative attachment here is e⁻ + Mo(CO)5(OH2) → Mo(CO)5⁻ + H2O, at -1.02 eV. It's the lowest in the other methods too."]}, "structures": [{"species": "Mo(CO)5(OH2)", "spin": "singlet", "in_ωB97X-D3(BJ)": {"parts": [{"part": "Mo", "count": 1, "Hirshfeld_charge_e": 0.2}, {"part": "CO", "count": 1, "distances_Å": {"Mo–C": 1.959}, "Hirshfeld_charge_e": -0.15}, {"part": "CO", "count": 2, "distances_Å": {"Mo–C": 2.063}, "Hirshfeld_charge_e": -0.04}, {"part": "CO", "count": 2, "distances_Å": {"Mo–C": 2.048}, "Hirshfeld_charge_e": -0.07}, {"part": "OH2", "count": 1, "distances_Å": {"Mo–O": 2.362}, "Hirshfeld_charge_e": 0.19}], "angles_degrees": {"C–Mo–C": [88, 89, 90, 176, 178], "C–Mo–O": [90, 91, 93, 179]}, "zero_point_energy_eV": 1.804, "atoms_Å": "Mo 0.000 0.000 0.000; C -0.821 0.946 -1.506; O -1.304 1.502 -2.393; C -0.176 1.715 1.133; O -0.297 2.693 1.710; C -1.886 -0.573 0.584; O -2.961 -0.854 0.851; C 1.824 0.638 -0.680; O 2.810 1.024 -1.112; C 0.145 -1.657 -1.190; O 0.201 -2.550 -1.903; O 0.958 -1.109 1.853; H 0.676 -2.028 1.931; H 1.922 -1.132 1.830"}}, {"species": "Mo(CO)5(OH2)⁺", "spin": "doublet", "⟨S²⟩_in_ωB97M-V": 0.75, "spins_relaxed": ["doublet", "quartet"], "starts_relaxed": {"by the learned potential": 27, "by DFT": 3}, "in_ωB97X-D3(BJ)": {"parts": [{"part": "Mo", "count": 1, "Hirshfeld_charge_e": 0.34, "Hirshfeld_spin": 0.69}, {"part": "CO", "count": 1, "distances_Å": {"Mo–C": 2.051}, "Hirshfeld_charge_e": 0.07, "Hirshfeld_spin": 0.12}, {"part": "CO", "count": 4, "distances_Å": {"Mo–C": 2.103}, "Hirshfeld_charge_e": 0.08, "Hirshfeld_spin": 0.04}, {"part": "OH2", "count": 1, "distances_Å": {"Mo–O": 2.227}, "Hirshfeld_charge_e": 0.27, "Hirshfeld_spin": 0.04}], "angles_degrees": {"C–Mo–C": [85, 89, 95, 178, 179], "C–Mo–O": [91, 180]}, "zero_point_energy_eV": 1.783, "atoms_Å": "Mo 0.000 0.000 0.000; C -0.889 1.036 -1.530; O -1.382 1.607 -2.375; C -0.054 1.741 1.179; O -0.079 2.698 1.780; C -1.897 -0.688 0.593; O -2.929 -1.054 0.873; C 1.873 0.715 -0.636; O 2.861 1.131 -0.993; C 0.036 -1.716 -1.215; O 0.025 -2.627 -1.884; O 0.962 -1.126 1.663; H 0.744 -2.025 1.945; H 1.672 -0.804 2.235"}}, {"species": "Mo(CO)5(OH2)⁻", "spin": "doublet", "⟨S²⟩_in_ωB97M-V": 0.76, "spins_relaxed": ["doublet", "quartet"], "starts_relaxed": {"by the learned potential": 20, "by DFT": 3}, "in_ωB97X-D3(BJ)": {"parts": [{"part": "Mo", "count": 1, "Hirshfeld_charge_e": 0.13, "Hirshfeld_spin": 0.28}, {"part": "CO", "count": 1, "distances_Å": {"Mo–C": 1.939}, "Hirshfeld_charge_e": -0.24, "Hirshfeld_spin": -0.03}, {"part": "CO", "count": 4, "distances_Å": {"Mo–C": 2.034}, "Hirshfeld_charge_e": -0.19, "Hirshfeld_spin": 0.15}, {"part": "OH2", "count": 1, "distances_Å": {"Mo–O": 3.492}, "Hirshfeld_charge_e": -0.08, "Hirshfeld_spin": 0.12}], "angles_degrees": {"C–Mo–C": [90, 94, 172], "C–Mo–O": [85, 86, 87, 179]}, "zero_point_energy_eV": 1.716, "atoms_Å": "Mo 0.000 0.000 0.000; C -0.836 0.968 -1.457; O -1.339 1.549 -2.330; C -0.102 1.575 1.282; O -0.167 2.483 1.995; C -1.766 -0.696 0.724; O -2.787 -1.080 1.114; C 1.882 0.562 -0.524; O 2.944 0.897 -0.843; C 0.218 -1.708 -1.083; O 0.332 -2.669 -1.715; O 1.461 -1.720 2.665; H 0.527 -1.643 2.412; H 1.880 -1.182 1.973"}}], "notes_on_the_results": {"doubts": ["ωB97M-V lies 0.56 eV outside the other functionals' range for e⁻ + Mo(CO)5(OH2) → Mo(CO)4(OH2)⁺ + CO + 2 e⁻ (and over 0.3 eV for the vertical ionisation energy, the adiabatic ionisation energy and 1 more threshold), so the main value is unsure. In smaller compounds of transition metals where it did so, CCSD(T) usually lay towards the others."]}, "run_times": ["ωB97X-D3(BJ) relaxations of a neutral species, with its vibrations, and its single points in four functionals and with spin–orbit coupling, and its ions at that structure, its Hartree–Fock orbitals and its dipole in small fields, in PySCF (14 atoms): 1,352 s on 16 vCPUs (Intel Xeon).", "search over the ions' shapes, conformers and spins, with the learned potential OrbMol-v2, 4 runs (3 to 14 atoms): 15 to 108 s each on 4 vCPUs (AMD EPYC).", "ωB97X-D3(BJ) relaxations of a cation, with its vibrations, and its single points in four functionals and with spin–orbit coupling, in PySCF (14 atoms): 1,451 s on 16 vCPUs (AMD EPYC).", "ωB97X-D3(BJ) relaxations of an anion, with its vibrations, and its single points in four functionals and with spin–orbit coupling, in PySCF (14 atoms): 1,967 s on 16 vCPUs (AMD EPYC).", "ωB97X-D3(BJ) relaxations of a neutral species, with its vibrations, and its single points in four functionals and with spin–orbit coupling, and its ions at that structure, its Hartree–Fock orbitals and its dipole in small fields, in PySCF, 2 runs (11 to 12 atoms): 2,132 to 2,296 s each on 8 vCPUs (AMD EPYC, Intel Xeon).", "ωB97X-D3(BJ) relaxations of a cation, with its vibrations, and its single points in four functionals and with spin–orbit coupling, in PySCF, 2 runs (11 to 12 atoms): 4,391 to 4,639 s each on 8 vCPUs (AMD EPYC).", "ωB97X-D3(BJ) relaxations of an anion, with its vibrations, and its single points in four functionals and with spin–orbit coupling, in PySCF, 2 runs (11 to 12 atoms): 5,118 to 6,491 s each on 8 vCPUs (AMD EPYC, Intel Xeon).", "ωB97X-D3(BJ) relaxations of an anion, with a single point in ωB97M-V, in PySCF (12 atoms): 533 s on 8 vCPUs (Intel Xeon).", "ωB97X-D3(BJ) relaxations of a neutral species, with its vibrations, and its single points in four functionals and with spin–orbit coupling, and its ions at that structure, its Hartree–Fock orbitals and its dipole in small fields, in PySCF, 2 runs (2 to 3 atoms): 21 to 22 s each on 4 vCPUs (AMD EPYC).", "ωB97X-D3(BJ) relaxations of a cation, with its vibrations, and its single points in four functionals and with spin–orbit coupling, in PySCF, 2 runs (2 to 3 atoms): 21 to 26 s each on 4 vCPUs (AMD EPYC).", "ωB97X-D3(BJ) relaxations of an anion, in PySCF, 2 runs (2 to 3 atoms): 13 to 14 s each on 4 vCPUs (AMD EPYC)."]}